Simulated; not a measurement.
{"formula": "Ru2GaSn", "space_group": "Fm-3m", "property": "optical response and colour of a metal", "method": {"name": "r²SCAN", "program": "dft", "known_error": "In our tests on 21 metals, its reflectance near 633 nm missed the measured one by 4 percentage points in the median, but by 19 to 28 in copper, TiN and AuAl₂, and in an earlier test by 38 in VN."}, "notes": ["The spectrum is that of independent particles, without local fields or spin–orbit coupling. The free electrons' damping isn't calculated, but taken as 0.1 eV. The transitions between bands are smeared by 0.1 eV, and their lifetimes, which would smooth peaks and dips, are left out.", "A reflectance is a flat surface's at normal incidence, and the colour is that of its mirror reflection in daylight. They and ε are means over polarisations. The film is free-standing and has that mean ε, and the sunlight is AM1.5G. The sphere is far smaller than the wavelength, and a value for a range is a mean over photon energy. The dip is the lowest clear local minimum from 390 to 750 nm, and its place is only rough.", "The lowest plasmon is taken as the first energy at which ε₁ rises through zero with an ε₂ under 2, or under 5 if that zero is sharp. The strongest peak of energy loss can lie far higher. Over 8 eV ε₁ often grazes zero, so the plasmon can be many eV wide, and another zero could have counted. Its energy hasn't been tested against measurement."], "values": {"unscreened_plasma_energy_of_free_electrons_eV": 6.38, "lowest_plasmon_eV": 19.73, "interband_onset_eV": null, "reflectance_percent": {"450 nm": 44, "550 nm": 48, "633 nm": 40, "650 nm": 39}, "permittivity_at_633_nm": {"ε1": 9.5, "ε2": 12}, "dip_in_reflectance": {"wavelength_nm": 410, "reflectance_percent": 37}, "interband_ε2": {"0.5 eV": 16, "0.75 eV": 4.9, "1 eV": 2.5, "1.25 eV": 2.5, "1.5 eV": 4.0, "2 eV": 12, "3 eV": 9.9, "5 eV": 6.0}, "colour_CIELAB": {"L*": 74, "a*": -8, "b*": 2, "C*": 9}, "sunlight_absorbed_by_an_opaque_piece_percent": 45, "daylight_through_a_10_nm_film_percent": 26, "absorption_of_a_small_sphere_in_water_um2_per_um3": {"400 to 700 nm": 14, "700 to 1350 nm": 12}, "mean_interband_ε2_from_800_to_2500_nm": 4.6}, "structure": {"cell": {"a": 6.209}, "sites": [["Ru", "8c", 0.25, 0.25, 0.25], ["Ga", "4a", 0, 0, 0], ["Sn", "4b", 0.5, 0.5, 0.5]], "relaxed_in": "r²SCAN", "starting_structure": "a calculated one from the Alexandria database"}, "ground_state": {"method": "r²SCAN", "program": "dft", "energy_above_hull_meV_per_atom": 20, "magnetic_order": "none"}, "notes_on_the_results": {"notes": ["The mean ε₁ first rises through zero at 1.49 eV, but with an ε₂ of 5.1 that is too damped to count as a plasmon. The lowest zero that is sharp, or has little loss, is the plasmon at 19.73 eV.", "Up to 8 eV, the mean ε₂ of the transitions between bands has local peaks of 19 at 2.3 eV, 15 at 3.4 eV and 14 at 7.2 eV. It is already over 1 at 0.3 eV, the lowest energy that is looked at, so no onset is given. A clear window, in which it stays under 1 just above the plasmon, is looked for only where the plasmon lies under 5 eV.", "Between 0.5 and 5 eV, a small sphere of it in water absorbs with its most prominent peak at 1.40 eV, where its cross-section for each volume is 31 μm² per μm³ and ε is −3.3 + 4.8i. The sphere's plasmon needs ε₁ near −3.5 and a small ε₂."]}, "run_times": {"this_property": ["r²SCAN single point with independent-particle optics (4 atoms, 1,024 k-points, 59 bands, k·p interpolation between the k-points): 35 s on 4 vCPUs (Intel Xeon)."]}}